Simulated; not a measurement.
{"material": "amorphous Ti₀.₈Si₀.₂O₁.₇₁N₀.₁₉ on GaN", "family": "amorphous insulators on GaN and silicon carbide", "design": {"channel": "GaN", "host": "Ti", "guest": "Si", "share": 0.2, "nitrogen": 0.1}, "what": "one periodic stack of amorphous Ti₀.₈Si₀.₂O₁.₇₁N₀.₁₉ and GaN(0001), with two interfaces", "formula": "Ga120Ti31H18N128O75Si8", "method": "Quenched from the melt with the learned potential PET-MAD, and partly relaxed in r²SCAN with the channel's inner planes held. The barriers use this stack's line-up, HSE06 edges for the channel, and dielectric-dependent PBE0 edges for the vibrating glass. The channel is two mirrored halves, whose backs are capped with hydrogen and face each other across a gap.", "check_against_measurements": {"summary": "Barriers for holes were compared with 18 photoemission values from three groups, mostly of simple oxides on GaN. A change of insulator within one group's values was 0.63 eV off, against 1.03 eV for predicting no change, but among the metal oxides alone it was hardly better than predicting no change. Barriers for electrons failed the same check (1.6 eV off, no better than no change), and oxynitrides, the interface's own dipole and the other properties are unchecked.", "properties": {"barrier for holes": {"bar": "missed, with an error in a change of 0.63 eV, where 0.5 was allowed and predicting no change gives 1.03", "least_change_taken_as_resolved": "0.65 eV"}}, "failed": {"barrier for electrons": "an error in a change of 1.63 eV, against a bar of 0.50 and 1.60 for predicting no change"}}, "caveats": ["The hybrid's gaps of these glasses can miss those of real films by about 2 eV either way. Silica's is 9.9 eV against a measured 8.9 (Afanas'ev and Stesmans, 2000), and MgO's barriers on GaN are 2.3 eV for holes and 0.1 for electrons, against a measured 1.2 and 2.8 (Supardan and colleagues, 2019)."], "caution": "Some of these results are doubtful; see the notes after them.", "against_photoemission": "This very pair wasn't compared. In the check's TiO₂ on GaN, the insulator's conduction edge over the channel's valence edge is 0.53 eV above one group's measured value, and the barrier for holes is 0.34 eV above one group's measured value. Nitrogen moves the valence edge, and this design may miss by another amount.", "quench_ps": 13.8, "barriers_ev": {"electrons": 0.489, "holes": 1.019}, "r2scan_gap_at_one_k_point_ev": 1.709, "largest_force_left_ev_angstrom": 0.09, "structure_from_learned_potential": {"lattice_angstrom": [[9.567, 5.524, 0.0], [-9.567, 5.524, 0.0], [0.0, 0.0, 46.534]], "sites_fractional": [["Ga", 0.0021, 0.5075, 0.6025], ["Ga", 0.1731, 0.8377, 0.6048], ["Ga", 0.0005, 0.0012, 0.6042], ["Ga", 0.1718, 0.3396, 0.603], ["Ga", 0.3366, 0.6715, 0.6013], ["Ga", 0.3336, 0.1689, 0.6028], ["Ga", 0.5028, 0.5068, 0.5991], ["Ga", 0.6687, 0.8433, 0.6023], ["Ga", 0.504, 0.0073, 0.5998], ["Ga", 0.6701, 0.3383, 0.6029], ["Ga", 0.8322, 0.6687, 0.6012], ["Ga", 0.835, 0.1744, 0.603], ["N", 0.1691, 0.6704, 0.5889], ["N", 0.3336, 0.0034, 0.5884], ["N", 0.1661, 0.1692, 0.59], ["N", 0.3346, 0.5037, 0.5872], ["N", 0.501, 0.8385, 0.5881], ["N", 0.5014, 0.336, 0.5892], ["N", 0.6682, 0.6771, 0.5879], ["N", 0.8389, 0.0087, 0.5893], ["N", 0.6711, 0.1742, 0.5879], ["N", 0.8354, 0.5033, 0.588], ["N", 0.0038, 0.8358, 0.5904], ["N", 0.0038, 0.3396, 0.5903], ["Ga", 0.1669, 0.6674, 0.5472], ["Ga", 0.3325, 0.9998, 0.547], ["Ga", 0.1663, 0.1668, 0.5477], ["Ga", 0.3327, 0.5002, 0.5462], ["Ga", 0.5001, 0.8335, 0.5466], ["Ga", 0.5002, 0.3327, 0.547], ["Ga", 0.6672, 0.6686, 0.5464], ["Ga", 0.8345, 0.0014, 0.5474], ["Ga", 0.6677, 0.1681, 0.5466], ["Ga", 0.8336, 0.5, 0.5467], ["Ga", 0.0013, 0.834, 0.5478], ["Ga", 0.0006, 0.3342, 0.5477], ["N", 0.0, 0.5, 0.5334], ["N", 0.1667, 0.8333, 0.5334], ["N", 0.0, 0.0, 0.5334], ["N", 0.1667, 0.3333, 0.5334], ["N", 0.3333, 0.6667, 0.5334], ["N", 0.3333, 0.1667, 0.5334], ["N", 0.5, 0.5, 0.5334], ["N", 0.6667, 0.8333, 0.5334], ["N", 0.5, 0.0, 0.5334], ["N", 0.6667, 0.3333, 0.5334], ["N", 0.8333, 0.6667, 0.5334], ["N", 0.8333, 0.1667, 0.5334], ["Ga", 0.0, 0.5, 0.4913], ["Ga", 0.1667, 0.8333, 0.4913], ["Ga", 0.0, 0.0, 0.4913], ["Ga", 0.1667, 0.3333, 0.4913], ["Ga", 0.3333, 0.6667, 0.4913], ["Ga", 0.3333, 0.1667, 0.4913], ["Ga", 0.5, 0.5, 0.4913], ["Ga", 0.6667, 0.8333, 0.4913], ["Ga", 0.5, 0.0, 0.4913], ["Ga", 0.6667, 0.3333, 0.4913], ["Ga", 0.8333, 0.6667, 0.4913], ["Ga", 0.8333, 0.1667, 0.4913], ["N", 0.1667, 0.6667, 0.4776], ["N", 0.3333, 1.0, 0.4776], ["N", 0.1667, 0.1667, 0.4776], ["N", 0.3333, 0.5, 0.4776], ["N", 0.5, 0.8333, 0.4776], ["N", 0.5, 0.3333, 0.4776], ["N", 0.6667, 0.6667, 0.4776], ["N", 0.8333, 1.0, 0.4776], ["N", 0.6667, 0.1667, 0.4776], ["N", 0.8333, 0.5, 0.4776], ["N", 0.0, 0.8333, 0.4776], ["N", 1.0, 0.3333, 0.4776], ["Ga", 0.1667, 0.6667, 0.4355], ["Ga", 0.3333, 1.0, 0.4355], ["Ga", 0.1667, 0.1667, 0.4355], ["Ga", 0.3333, 0.5, 0.4355], ["Ga", 0.5, 0.8333, 0.4355], ["Ga", 0.5, 0.3333, 0.4355], ["Ga", 0.6667, 0.6667, 0.4355], ["Ga", 0.8333, 1.0, 0.4355], ["Ga", 0.6667, 0.1667, 0.4355], ["Ga", 0.8333, 0.5, 0.4355], ["Ga", 0.0, 0.8333, 0.4355], ["Ga", 1.0, 0.3333, 0.4355], ["N", 0.0, 0.5, 0.4218], ["N", 0.1667, 0.8333, 0.4218], ["N", 0.0, 0.0, 0.4218], ["N", 0.1667, 0.3333, 0.4218], ["N", 0.3333, 0.6667, 0.4218], ["N", 0.3333, 0.1667, 0.4218], ["N", 0.5, 0.5, 0.4218], ["N", 0.6667, 0.8333, 0.4218], ["N", 0.5, 0.0, 0.4218], ["N", 0.6667, 0.3333, 0.4218], ["N", 0.8333, 0.6667, 0.4218], ["N", 0.8333, 0.1667, 0.4218], ["Ga", 0.0, 0.5, 0.3797], ["Ga", 0.1667, 0.8333, 0.3797], ["Ga", 0.0, 0.0, 0.3797], ["Ga", 0.1667, 0.3333, 0.3797], ["Ga", 0.3333, 0.6667, 0.3797], ["Ga", 0.3333, 0.1667, 0.3797], ["Ga", 0.5, 0.5, 0.3797], ["Ga", 0.6667, 0.8333, 0.3797], ["Ga", 0.5, 0.0, 0.3797], ["Ga", 0.6667, 0.3333, 0.3797], ["Ga", 0.8333, 0.6667, 0.3797], ["Ga", 0.8333, 0.1667, 0.3797], ["N", 0.1667, 0.6667, 0.3659], ["N", 0.3333, 1.0, 0.3659], ["N", 0.1667, 0.1667, 0.3659], ["N", 0.3333, 0.5, 0.3659], ["N", 0.5, 0.8333, 0.3659], ["N", 0.5, 0.3333, 0.3659], ["N", 0.6667, 0.6667, 0.3659], ["N", 0.8333, 1.0, 0.3659], ["N", 0.6667, 0.1667, 0.3659], ["N", 0.8333, 0.5, 0.3659], ["N", 0.0, 0.8333, 0.3659], ["N", 1.0, 0.3333, 0.3659], ["H", 0.3333, 1.0, 0.344], ["H", 0.1667, 0.1667, 0.344], ["H", 0.3333, 0.5, 0.344], ["H", 0.5, 0.8333, 0.344], ["H", 0.6667, 0.6667, 0.344], ["H", 0.6667, 0.1667, 0.344], ["H", 0.8333, 0.5, 0.344], ["H", 0.0, 0.8333, 0.344], ["H", 1.0, 0.3333, 0.344], ["Ga", 0.9961, 0.4953, 0.0011], ["Ga", 0.1579, 0.8275, 0.0001], ["Ga", 0.9936, 0.9959, 0.0016], ["Ga", 0.1594, 0.3292, 0.0006], ["Ga", 0.3262, 0.666, 0.9986], ["Ga", 0.3232, 0.1622, 0.9969], ["Ga", 0.4971, 0.4981, 0.0011], ["Ga", 0.6554, 0.8257, 0.998], ["Ga", 0.4909, 0.9997, 0.9982], ["Ga", 0.6587, 0.3284, 0.0004], ["Ga", 0.8284, 0.6648, 0.0029], ["Ga", 0.8226, 0.1578, 0.0], ["N", 0.1617, 0.6643, 0.0143], ["N", 0.3243, 0.9984, 0.013], ["N", 0.1629, 0.1646, 0.0143], ["N", 0.3283, 0.4997, 0.0125], ["N", 0.4934, 0.8331, 0.0128], ["N", 0.4898, 0.3272, 0.0135], ["N", 0.6602, 0.6649, 0.0146], ["N", 0.8229, 0.9907, 0.0134], ["N", 0.6577, 0.1623, 0.0138], ["N", 0.8279, 0.4948, 0.0136], ["N", 0.9967, 0.8315, 0.0151], ["N", 0.9908, 0.3252, 0.0138], ["Ga", 0.1668, 0.667, 0.0559], ["Ga", 0.3325, 0.0005, 0.055], ["Ga", 0.1674, 0.1664, 0.0557], ["Ga", 0.3328, 0.5007, 0.0553], ["Ga", 0.4995, 0.8339, 0.0549], ["Ga", 0.4979, 0.3317, 0.0554], ["Ga", 0.6657, 0.6672, 0.0561], ["Ga", 0.8315, 0.9982, 0.0554], ["Ga", 0.6652, 0.1657, 0.0555], ["Ga", 0.8327, 0.4989, 0.0559], ["Ga", 0.0007, 0.8337, 0.0564], ["Ga", 0.9988, 0.3316, 0.0558], ["N", 0.0, 0.5, 0.0696], ["N", 0.1667, 0.8333, 0.0696], ["N", 0.0, 0.0, 0.0696], ["N", 0.1667, 0.3333, 0.0696], ["N", 0.3333, 0.6667, 0.0696], ["N", 0.3333, 0.1667, 0.0696], ["N", 0.5, 0.5, 0.0696], ["N", 0.6667, 0.8333, 0.0696], ["N", 0.5, 0.0, 0.0696], ["N", 0.6667, 0.3333, 0.0696], ["N", 0.8333, 0.6667, 0.0696], ["N", 0.8333, 0.1667, 0.0696], ["Ga", 0.0, 0.5, 0.1116], ["Ga", 0.1667, 0.8333, 0.1116], ["Ga", 0.0, 0.0, 0.1116], ["Ga", 0.1667, 0.3333, 0.1116], ["Ga", 0.3333, 0.6667, 0.1116], ["Ga", 0.3333, 0.1667, 0.1116], ["Ga", 0.5, 0.5, 0.1116], ["Ga", 0.6667, 0.8333, 0.1116], ["Ga", 0.5, 0.0, 0.1116], ["Ga", 0.6667, 0.3333, 0.1116], ["Ga", 0.8333, 0.6667, 0.1116], ["Ga", 0.8333, 0.1667, 0.1116], ["N", 0.1667, 0.6667, 0.1254], ["N", 0.3333, 1.0, 0.1254], ["N", 0.1667, 0.1667, 0.1254], ["N", 0.3333, 0.5, 0.1254], ["N", 0.5, 0.8333, 0.1254], ["N", 0.5, 0.3333, 0.1254], ["N", 0.6667, 0.6667, 0.1254], ["N", 0.8333, 1.0, 0.1254], ["N", 0.6667, 0.1667, 0.1254], ["N", 0.8333, 0.5, 0.1254], ["N", 0.0, 0.8333, 0.1254], ["N", 1.0, 0.3333, 0.1254], ["Ga", 0.1667, 0.6667, 0.1674], ["Ga", 0.3333, 1.0, 0.1674], ["Ga", 0.1667, 0.1667, 0.1674], ["Ga", 0.3333, 0.5, 0.1674], ["Ga", 0.5, 0.8333, 0.1674], ["Ga", 0.5, 0.3333, 0.1674], ["Ga", 0.6667, 0.6667, 0.1674], ["Ga", 0.8333, 1.0, 0.1674], ["Ga", 0.6667, 0.1667, 0.1674], ["Ga", 0.8333, 0.5, 0.1674], ["Ga", 0.0, 0.8333, 0.1674], ["Ga", 1.0, 0.3333, 0.1674], ["N", 0.0, 0.5, 0.1812], ["N", 0.1667, 0.8333, 0.1812], ["N", 0.0, 0.0, 0.1812], ["N", 0.1667, 0.3333, 0.1812], ["N", 0.3333, 0.6667, 0.1812], ["N", 0.3333, 0.1667, 0.1812], ["N", 0.5, 0.5, 0.1812], ["N", 0.6667, 0.8333, 0.1812], ["N", 0.5, 0.0, 0.1812], ["N", 0.6667, 0.3333, 0.1812], ["N", 0.8333, 0.6667, 0.1812], ["N", 0.8333, 0.1667, 0.1812], ["Ga", 0.0, 0.5, 0.2232], ["Ga", 0.1667, 0.8333, 0.2232], ["Ga", 0.0, 0.0, 0.2232], ["Ga", 0.1667, 0.3333, 0.2232], ["Ga", 0.3333, 0.6667, 0.2232], ["Ga", 0.3333, 0.1667, 0.2232], ["Ga", 0.5, 0.5, 0.2232], ["Ga", 0.6667, 0.8333, 0.2232], ["Ga", 0.5, 0.0, 0.2232], ["Ga", 0.6667, 0.3333, 0.2232], ["Ga", 0.8333, 0.6667, 0.2232], ["Ga", 0.8333, 0.1667, 0.2232], ["N", 0.1667, 0.6667, 0.237], ["N", 0.3333, 1.0, 0.237], ["N", 0.1667, 0.1667, 0.237], ["N", 0.3333, 0.5, 0.237], ["N", 0.5, 0.8333, 0.237], ["N", 0.5, 0.3333, 0.237], ["N", 0.6667, 0.6667, 0.237], ["N", 0.8333, 1.0, 0.237], ["N", 0.6667, 0.1667, 0.237], ["N", 0.8333, 0.5, 0.237], ["N", 0.0, 0.8333, 0.237], ["N", 1.0, 0.3333, 0.237], ["H", 0.3333, 1.0, 0.2589], ["H", 0.1667, 0.1667, 0.2589], ["H", 0.3333, 0.5, 0.2589], ["H", 0.5, 0.8333, 0.2589], ["H", 0.6667, 0.6667, 0.2589], ["H", 0.6667, 0.1667, 0.2589], ["H", 0.8333, 0.5, 0.2589], ["H", 0.0, 0.8333, 0.2589], ["H", 1.0, 0.3333, 0.2589], ["O", 0.211, 0.3708, 0.6418], ["O", 0.4048, 0.3909, 0.7521], ["O", 0.1376, 0.3927, 0.7398], ["Ti", 0.8232, 0.3495, 0.6686], ["O", 0.8203, 0.4258, 0.8708], ["N", 0.1328, 0.8277, 0.8625], ["Ti", 0.1008, 0.5161, 0.7217], ["Ti", 0.91, 0.7355, 0.9307], ["O", 0.9553, 0.4052, 0.6961], ["Ti", 0.6448, 0.5094, 0.6614], ["O", 0.9867, 0.6929, 0.684], ["N", 0.3131, 0.1611, 0.9523], ["Ti", 0.1322, 0.6129, 0.9351], ["Ti", 0.3264, 0.1146, 0.8213], ["N", 0.9462, 0.5943, 0.9193], ["O", 0.1758, 0.1633, 0.6857], ["O", 0.7365, 0.6986, 0.9137], ["Ti", 0.4577, 0.8387, 0.9376], ["Ti", 0.2193, 0.3078, 0.7582], ["Ti", 0.2299, 0.7872, 0.7573], ["N", 0.2038, 0.8235, 0.6448], ["O", 0.665, 0.7325, 0.7932], ["O", 0.3084, 0.69, 0.731], ["Si", 0.0462, 0.9412, 0.7417], ["O", 0.3416, 0.252, 0.8448], ["Ti", 0.9738, 0.1319, 0.8811], ["O", 0.6308, 0.981, 0.9148], ["N", 0.4416, 0.978, 0.9579], ["O", 0.9939, 0.5315, 0.6426], ["O", 0.1553, 0.3052, 0.9614], ["O", 0.8947, 0.0548, 0.8079], ["Ti", 0.2951, 0.3759, 0.832], ["O", 0.374, 0.5444, 0.6866], ["Si", 0.5414, 0.6821, 0.817], ["O", 0.1635, 0.8947, 0.7423], ["O", 0.4661, 0.8697, 0.8629], ["O", 0.207, 0.7807, 0.7966], ["O", 0.4879, 0.5059, 0.6395], ["O", 0.4828, 0.8871, 0.6829], ["O", 0.185, 0.6377, 0.6846], ["O", 0.32, 0.1357, 0.6417], ["O", 0.7382, 0.4504, 0.6915], ["O", 0.8128, 0.2767, 0.8204], ["O", 0.8004, 0.2601, 0.9157], ["O", 0.314, 0.6788, 0.9584], ["Ti", 0.2847, 0.9618, 0.9389], ["Ti", 0.7919, 0.6823, 0.7828], ["Si", 0.259, 0.4279, 0.8997], ["O", 0.5226, 0.0399, 0.639], ["O", 0.9663, 0.8985, 0.7105], ["O", 0.1424, 0.9946, 0.8118], ["Ti", 0.3209, 0.8997, 0.8759], ["O", 0.1761, 0.5084, 0.9106], ["Si", 0.3254, 0.1854, 0.6749], ["O", 0.6302, 0.317, 0.9612], ["O", 0.5296, 0.4978, 0.9614], ["O", 0.3855, 0.9978, 0.8329], ["O", 0.9119, 0.7047, 0.8119], ["O", 0.7768, 0.02, 0.8649], ["O", 0.6803, 0.1888, 0.6874], ["O", 0.0346, 0.4984, 0.9628], ["Ti", 0.5317, 0.3519, 0.7691], ["Ti", 0.4995, 0.3342, 0.9419], ["O", 0.817, 0.652, 0.744], ["O", 0.9029, 0.0917, 0.9174], ["Ti", 0.7869, 0.4158, 0.9092], ["O", 0.606, 0.7409, 0.8486], ["O", 0.4512, 0.511, 0.8156], ["O", 0.7731, 0.632, 0.6381], ["O", 0.8396, 0.049, 0.6854], ["Si", 0.0892, 0.6743, 0.6625], ["O", 0.8194, 0.2041, 0.6426], ["Ti", 0.4367, 0.896, 0.8044], ["O", 0.2741, 0.4526, 0.8646], ["Ti", 0.9901, 0.0265, 0.68], ["O", 0.6901, 0.6502, 0.6887], ["N", 0.3047, 0.8256, 0.9134], ["O", 0.4156, 0.9122, 0.7662], ["Ti", 0.5711, 0.6396, 0.9314], ["N", 0.3849, 0.0871, 0.6925], ["O", 0.0555, 0.9131, 0.9147], ["Si", 0.1217, 0.9527, 0.8827], ["O", 0.4666, 0.3379, 0.6817], ["O", 0.0608, 0.6089, 0.7464], ["O", 0.676, 0.9047, 0.6396], ["O", 0.6235, 0.0041, 0.81], ["O", 0.3575, 0.6528, 0.6401], ["Ti", 0.8333, 0.6521, 0.7065], ["O", 0.6034, 0.3786, 0.9094], ["Ti", 0.6892, 0.0294, 0.6646], ["Ti", 0.0485, 0.0671, 0.7934], ["O", 0.8361, 0.6941, 0.9648], ["O", 0.1533, 0.2541, 0.9027], ["O", 0.1175, 0.1108, 0.7498], ["O", 0.9861, 0.9822, 0.6438], ["O", 0.5937, 0.7771, 0.959], ["O", 0.2934, 0.044, 0.8918], ["O", 0.0532, 0.563, 0.8319], ["Ti", 0.0741, 0.7343, 0.8259], ["O", 0.9427, 0.8902, 0.7694], ["O", 0.4035, 0.4618, 0.9156], ["O", 0.0504, 0.031, 0.8662], ["O", 0.6841, 0.3638, 0.6422], ["N", 0.1779, 0.2697, 0.7972], ["Ti", 0.6015, 0.8523, 0.8778], ["O", 0.7695, 0.1094, 0.963], ["O", 0.4275, 0.1963, 0.7902], ["O", 0.1425, 0.8129, 0.9593], ["O", 0.987, 0.2669, 0.8566], ["O", 0.4289, 0.7287, 0.8075], ["O", 0.4994, 0.723, 0.9068], ["Si", 0.349, 0.5103, 0.6523], ["Ti", 0.7855, 0.1012, 0.8281], ["Ti", 0.9286, 0.3967, 0.8469], ["O", 0.009, 0.0126, 0.9626], ["Ti", 0.3708, 0.7047, 0.695], ["O", 0.6757, 0.4918, 0.7868], ["Ti", 0.5641, 0.2517, 0.7024], ["Ti", 0.13, 0.1592, 0.9422], ["O", 0.5875, 0.2832, 0.7396], ["Ti", 0.3763, 0.9639, 0.6635], ["Si", 0.7718, 0.1123, 0.929]]}, "structure_after_r2scan": {"lattice_angstrom": [[9.567, 5.524, 0.0], [-9.567, 5.524, 0.0], [0.0, 0.0, 46.534]], "sites_fractional": [["Ga", 0.0043, 0.5076, 0.6028], ["Ga", 0.1759, 0.8372, 0.6053], ["Ga", 0.0025, 0.0006, 0.6044], ["Ga", 0.1737, 0.3388, 0.6031], ["Ga", 0.3391, 0.6709, 0.602], ["Ga", 0.3354, 0.1683, 0.6031], ["Ga", 0.5049, 0.5059, 0.5992], ["Ga", 0.6706, 0.8426, 0.6029], ["Ga", 0.5065, 0.0076, 0.6004], ["Ga", 0.6725, 0.338, 0.6032], ["Ga", 0.8342, 0.6685, 0.6016], ["Ga", 0.8376, 0.1742, 0.6032], ["N", 0.1717, 0.6701, 0.5892], ["N", 0.3361, 0.0032, 0.5888], ["N", 0.1682, 0.1686, 0.5902], ["N", 0.3369, 0.5036, 0.5874], ["N", 0.503, 0.8384, 0.5886], ["N", 0.5034, 0.3355, 0.5894], ["N", 0.6702, 0.6764, 0.5883], ["N", 0.8405, 0.0082, 0.5896], ["N", 0.6734, 0.1741, 0.5882], ["N", 0.8377, 0.5034, 0.5883], ["N", 0.0059, 0.8354, 0.5906], ["N", 0.0062, 0.34, 0.5904], ["Ga", 0.1672, 0.6673, 0.5474], ["Ga", 0.3328, 0.9997, 0.5472], ["Ga", 0.1666, 0.1667, 0.5478], ["Ga", 0.333, 0.5003, 0.5463], ["Ga", 0.5003, 0.8335, 0.5469], ["Ga", 0.5004, 0.3326, 0.5472], ["Ga", 0.6675, 0.6688, 0.5466], ["Ga", 0.8347, 0.0014, 0.5475], ["Ga", 0.668, 0.1681, 0.5467], ["Ga", 0.8338, 0.5001, 0.5469], ["Ga", 0.0015, 0.8339, 0.548], ["Ga", 0.0009, 0.3344, 0.5477], ["N", 0.0, 0.5, 0.5334], ["N", 0.1667, 0.8333, 0.5334], ["N", 0.0, 0.0, 0.5334], ["N", 0.1667, 0.3333, 0.5334], ["N", 0.3333, 0.6667, 0.5334], ["N", 0.3333, 0.1667, 0.5334], ["N", 0.5, 0.5, 0.5334], ["N", 0.6667, 0.8333, 0.5334], ["N", 0.5, 0.0, 0.5334], ["N", 0.6667, 0.3333, 0.5334], ["N", 0.8333, 0.6667, 0.5334], ["N", 0.8333, 0.1667, 0.5334], ["Ga", 0.0, 0.5, 0.4913], ["Ga", 0.1667, 0.8333, 0.4913], ["Ga", 0.0, 0.0, 0.4913], ["Ga", 0.1667, 0.3333, 0.4913], ["Ga", 0.3333, 0.6667, 0.4913], ["Ga", 0.3333, 0.1667, 0.4913], ["Ga", 0.5, 0.5, 0.4913], ["Ga", 0.6667, 0.8333, 0.4913], ["Ga", 0.5, 0.0, 0.4913], ["Ga", 0.6667, 0.3333, 0.4913], ["Ga", 0.8333, 0.6667, 0.4913], ["Ga", 0.8333, 0.1667, 0.4913], ["N", 0.1667, 0.6667, 0.4776], ["N", 0.3333, 1.0, 0.4776], ["N", 0.1667, 0.1667, 0.4776], ["N", 0.3333, 0.5, 0.4776], ["N", 0.5, 0.8333, 0.4776], ["N", 0.5, 0.3333, 0.4776], ["N", 0.6667, 0.6667, 0.4776], ["N", 0.8333, 1.0, 0.4776], ["N", 0.6667, 0.1667, 0.4776], ["N", 0.8333, 0.5, 0.4776], ["N", 0.0, 0.8333, 0.4776], ["N", 1.0, 0.3333, 0.4776], ["Ga", 0.1667, 0.6667, 0.4355], ["Ga", 0.3333, 1.0, 0.4355], ["Ga", 0.1667, 0.1667, 0.4355], ["Ga", 0.3333, 0.5, 0.4355], ["Ga", 0.5, 0.8333, 0.4355], ["Ga", 0.5, 0.3333, 0.4355], ["Ga", 0.6667, 0.6667, 0.4355], ["Ga", 0.8333, 1.0, 0.4355], ["Ga", 0.6667, 0.1667, 0.4355], ["Ga", 0.8333, 0.5, 0.4355], ["Ga", 0.0, 0.8333, 0.4355], ["Ga", 1.0, 0.3333, 0.4355], ["N", 0.0, 0.5, 0.4218], ["N", 0.1667, 0.8333, 0.4218], ["N", 0.0, 0.0, 0.4218], ["N", 0.1667, 0.3333, 0.4218], ["N", 0.3333, 0.6667, 0.4218], ["N", 0.3333, 0.1667, 0.4218], ["N", 0.5, 0.5, 0.4218], ["N", 0.6667, 0.8333, 0.4218], ["N", 0.5, 0.0, 0.4218], ["N", 0.6667, 0.3333, 0.4218], ["N", 0.8333, 0.6667, 0.4218], ["N", 0.8333, 0.1667, 0.4218], ["Ga", 0.0, 0.5, 0.3797], ["Ga", 0.1667, 0.8333, 0.3797], ["Ga", 0.0, 0.0, 0.3797], ["Ga", 0.1667, 0.3333, 0.3797], ["Ga", 0.3333, 0.6667, 0.3797], ["Ga", 0.3333, 0.1667, 0.3797], ["Ga", 0.5, 0.5, 0.3797], ["Ga", 0.6667, 0.8333, 0.3797], ["Ga", 0.5, 0.0, 0.3797], ["Ga", 0.6667, 0.3333, 0.3797], ["Ga", 0.8333, 0.6667, 0.3797], ["Ga", 0.8333, 0.1667, 0.3797], ["N", 0.1667, 0.6667, 0.3659], ["N", 0.3333, 1.0, 0.3659], ["N", 0.1667, 0.1667, 0.3659], ["N", 0.3333, 0.5, 0.3659], ["N", 0.5, 0.8333, 0.3659], ["N", 0.5, 0.3333, 0.3659], ["N", 0.6667, 0.6667, 0.3659], ["N", 0.8333, 1.0, 0.3659], ["N", 0.6667, 0.1667, 0.3659], ["N", 0.8333, 0.5, 0.3659], ["N", 0.0, 0.8333, 0.3659], ["N", 1.0, 0.3333, 0.3659], ["H", 0.3333, 1.0, 0.344], ["H", 0.1667, 0.1667, 0.344], ["H", 0.3333, 0.5, 0.344], ["H", 0.5, 0.8333, 0.344], ["H", 0.6667, 0.6667, 0.344], ["H", 0.6667, 0.1667, 0.344], ["H", 0.8333, 0.5, 0.344], ["H", 0.0, 0.8333, 0.344], ["H", 1.0, 0.3333, 0.344], ["Ga", 0.9989, 0.4952, 0.0008], ["Ga", 0.1603, 0.8275, 0.0004], ["Ga", 0.9965, 0.9958, 0.0017], ["Ga", 0.1619, 0.3283, 0.0009], ["Ga", 0.328, 0.665, 0.999], ["Ga", 0.3265, 0.1618, 0.9971], ["Ga", 0.5001, 0.4972, 0.0012], ["Ga", 0.6582, 0.8252, 0.9984], ["Ga", 0.4938, 0.9984, 0.9982], ["Ga", 0.6602, 0.3273, 0.0012], ["Ga", 0.8314, 0.6643, 0.0026], ["Ga", 0.8252, 0.1572, 0.0004], ["N", 0.1637, 0.6638, 0.0144], ["N", 0.3275, 0.9978, 0.013], ["N", 0.1654, 0.164, 0.0145], ["N", 0.3312, 0.499, 0.0125], ["N", 0.4957, 0.8319, 0.0129], ["N", 0.492, 0.3272, 0.0141], ["N", 0.6634, 0.6645, 0.0145], ["N", 0.8259, 0.9902, 0.0137], ["N", 0.6604, 0.1611, 0.014], ["N", 0.8304, 0.4942, 0.0135], ["N", 0.9987, 0.8309, 0.0152], ["N", 0.9934, 0.3251, 0.0138], ["Ga", 0.1669, 0.667, 0.0559], ["Ga", 0.3329, 0.0006, 0.055], ["Ga", 0.1677, 0.1664, 0.0558], ["Ga", 0.3331, 0.5004, 0.0553], ["Ga", 0.4997, 0.8338, 0.055], ["Ga", 0.4979, 0.3317, 0.0557], ["Ga", 0.6661, 0.6673, 0.056], ["Ga", 0.8319, 0.9981, 0.0555], ["Ga", 0.6653, 0.1653, 0.0556], ["Ga", 0.8331, 0.499, 0.0558], ["Ga", 0.0008, 0.8337, 0.0564], ["Ga", 0.999, 0.3318, 0.0557], ["N", 0.0, 0.5, 0.0696], ["N", 0.1667, 0.8333, 0.0696], ["N", 0.0, 0.0, 0.0696], ["N", 0.1667, 0.3333, 0.0696], ["N", 0.3333, 0.6667, 0.0696], ["N", 0.3333, 0.1667, 0.0696], ["N", 0.5, 0.5, 0.0696], ["N", 0.6667, 0.8333, 0.0696], ["N", 0.5, 0.0, 0.0696], ["N", 0.6667, 0.3333, 0.0696], ["N", 0.8333, 0.6667, 0.0696], ["N", 0.8333, 0.1667, 0.0696], ["Ga", 0.0, 0.5, 0.1116], ["Ga", 0.1667, 0.8333, 0.1116], ["Ga", 0.0, 0.0, 0.1116], ["Ga", 0.1667, 0.3333, 0.1116], ["Ga", 0.3333, 0.6667, 0.1116], ["Ga", 0.3333, 0.1667, 0.1116], ["Ga", 0.5, 0.5, 0.1116], ["Ga", 0.6667, 0.8333, 0.1116], ["Ga", 0.5, 0.0, 0.1116], ["Ga", 0.6667, 0.3333, 0.1116], ["Ga", 0.8333, 0.6667, 0.1116], ["Ga", 0.8333, 0.1667, 0.1116], ["N", 0.1667, 0.6667, 0.1254], ["N", 0.3333, 1.0, 0.1254], ["N", 0.1667, 0.1667, 0.1254], ["N", 0.3333, 0.5, 0.1254], ["N", 0.5, 0.8333, 0.1254], ["N", 0.5, 0.3333, 0.1254], ["N", 0.6667, 0.6667, 0.1254], ["N", 0.8333, 1.0, 0.1254], ["N", 0.6667, 0.1667, 0.1254], ["N", 0.8333, 0.5, 0.1254], ["N", 0.0, 0.8333, 0.1254], ["N", 1.0, 0.3333, 0.1254], ["Ga", 0.1667, 0.6667, 0.1674], ["Ga", 0.3333, 1.0, 0.1674], ["Ga", 0.1667, 0.1667, 0.1674], ["Ga", 0.3333, 0.5, 0.1674], ["Ga", 0.5, 0.8333, 0.1674], ["Ga", 0.5, 0.3333, 0.1674], ["Ga", 0.6667, 0.6667, 0.1674], ["Ga", 0.8333, 1.0, 0.1674], ["Ga", 0.6667, 0.1667, 0.1674], ["Ga", 0.8333, 0.5, 0.1674], ["Ga", 0.0, 0.8333, 0.1674], ["Ga", 1.0, 0.3333, 0.1674], ["N", 0.0, 0.5, 0.1812], ["N", 0.1667, 0.8333, 0.1812], ["N", 0.0, 0.0, 0.1812], ["N", 0.1667, 0.3333, 0.1812], ["N", 0.3333, 0.6667, 0.1812], ["N", 0.3333, 0.1667, 0.1812], ["N", 0.5, 0.5, 0.1812], ["N", 0.6667, 0.8333, 0.1812], ["N", 0.5, 0.0, 0.1812], ["N", 0.6667, 0.3333, 0.1812], ["N", 0.8333, 0.6667, 0.1812], ["N", 0.8333, 0.1667, 0.1812], ["Ga", 0.0, 0.5, 0.2232], ["Ga", 0.1667, 0.8333, 0.2232], ["Ga", 0.0, 0.0, 0.2232], ["Ga", 0.1667, 0.3333, 0.2232], ["Ga", 0.3333, 0.6667, 0.2232], ["Ga", 0.3333, 0.1667, 0.2232], ["Ga", 0.5, 0.5, 0.2232], ["Ga", 0.6667, 0.8333, 0.2232], ["Ga", 0.5, 0.0, 0.2232], ["Ga", 0.6667, 0.3333, 0.2232], ["Ga", 0.8333, 0.6667, 0.2232], ["Ga", 0.8333, 0.1667, 0.2232], ["N", 0.1667, 0.6667, 0.237], ["N", 0.3333, 1.0, 0.237], ["N", 0.1667, 0.1667, 0.237], ["N", 0.3333, 0.5, 0.237], ["N", 0.5, 0.8333, 0.237], ["N", 0.5, 0.3333, 0.237], ["N", 0.6667, 0.6667, 0.237], ["N", 0.8333, 1.0, 0.237], ["N", 0.6667, 0.1667, 0.237], ["N", 0.8333, 0.5, 0.237], ["N", 0.0, 0.8333, 0.237], ["N", 1.0, 0.3333, 0.237], ["H", 0.3333, 1.0, 0.2589], ["H", 0.1667, 0.1667, 0.2589], ["H", 0.3333, 0.5, 0.2589], ["H", 0.5, 0.8333, 0.2589], ["H", 0.6667, 0.6667, 0.2589], ["H", 0.6667, 0.1667, 0.2589], ["H", 0.8333, 0.5, 0.2589], ["H", 0.0, 0.8333, 0.2589], ["H", 1.0, 0.3333, 0.2589], ["O", 0.2155, 0.3673, 0.642], ["O", 0.421, 0.3892, 0.7535], ["O", 0.1509, 0.3889, 0.7412], ["Ti", 0.8347, 0.3511, 0.6686], ["O", 0.8272, 0.4098, 0.8681], ["N", 0.1465, 0.8264, 0.8628], ["Ti", 0.1123, 0.5098, 0.7222], ["Ti", 0.9146, 0.7278, 0.9297], ["O", 0.9637, 0.4013, 0.6967], ["Ti", 0.6516, 0.5075, 0.6614], ["O", 0.9949, 0.691, 0.6846], ["N", 0.3181, 0.1576, 0.9533], ["Ti", 0.1428, 0.6082, 0.9346], ["Ti", 0.3433, 0.11, 0.8206], ["N", 0.9541, 0.5895, 0.9179], ["O", 0.1832, 0.1623, 0.6867], ["O", 0.7425, 0.6941, 0.9136], ["Ti", 0.4664, 0.8356, 0.9381], ["Ti", 0.2348, 0.3029, 0.7585], ["Ti", 0.2451, 0.7833, 0.7568], ["N", 0.2097, 0.8214, 0.6452], ["O", 0.6831, 0.7307, 0.7948], ["O", 0.322, 0.6836, 0.7308], ["Si", 0.0596, 0.9374, 0.7414], ["O", 0.3623, 0.2456, 0.8452], ["Ti", 0.9854, 0.1305, 0.8811], ["O", 0.6434, 0.9775, 0.9154], ["N", 0.4499, 0.9759, 0.9577], ["O", 0.9999, 0.5281, 0.6435], ["O", 0.1613, 0.3026, 0.9618], ["O", 0.9142, 0.0461, 0.8105], ["Ti", 0.3155, 0.3696, 0.8323], ["O", 0.3763, 0.5361, 0.6868], ["Si", 0.5577, 0.6793, 0.8183], ["O", 0.1763, 0.8903, 0.7419], ["O", 0.4796, 0.8699, 0.8644], ["O", 0.2235, 0.7768, 0.796], ["O", 0.4937, 0.5044, 0.6397], ["O", 0.4886, 0.8859, 0.6837], ["O", 0.1919, 0.637, 0.6856], ["O", 0.3254, 0.1343, 0.642], ["O", 0.7473, 0.4488, 0.6914], ["O", 0.8376, 0.2717, 0.8178], ["O", 0.8084, 0.2593, 0.9174], ["O", 0.3195, 0.6779, 0.959], ["Ti", 0.2923, 0.96, 0.9392], ["Ti", 0.8066, 0.678, 0.7833], ["Si", 0.2705, 0.4222, 0.8996], ["O", 0.5301, 0.0393, 0.6396], ["O", 0.9748, 0.8965, 0.7109], ["O", 0.1584, 0.9871, 0.8117], ["Ti", 0.3331, 0.8961, 0.8771], ["O", 0.189, 0.5026, 0.911], ["Si", 0.3318, 0.1837, 0.6752], ["O", 0.6237, 0.306, 0.9626], ["O", 0.5373, 0.495, 0.9618], ["O", 0.3985, 0.9907, 0.8324], ["O", 0.9266, 0.701, 0.8126], ["O", 0.791, 0.0216, 0.8653], ["O", 0.6895, 0.1878, 0.6874], ["O", 0.0425, 0.4991, 0.9628], ["Ti", 0.5492, 0.3482, 0.7688], ["Ti", 0.5054, 0.331, 0.9415], ["O", 0.8292, 0.648, 0.7441], ["O", 0.9161, 0.0941, 0.9178], ["Ti", 0.798, 0.4121, 0.9067], ["O", 0.6209, 0.739, 0.8499], ["O", 0.4721, 0.5082, 0.8172], ["O", 0.7821, 0.6337, 0.639], ["O", 0.8463, 0.0465, 0.6864], ["Si", 0.0967, 0.6721, 0.6629], ["O", 0.8272, 0.2012, 0.6431], ["Ti", 0.4502, 0.8899, 0.8037], ["O", 0.2896, 0.4457, 0.8646], ["Ti", 0.9972, 0.0256, 0.6804], ["O", 0.6918, 0.6431, 0.69], ["N", 0.3102, 0.8178, 0.9139], ["O", 0.4316, 0.9051, 0.7656], ["Ti", 0.5782, 0.6361, 0.9317], ["N", 0.3915, 0.0854, 0.6926], ["O", 0.0594, 0.9057, 0.9142], ["Si", 0.1316, 0.9488, 0.8829], ["O", 0.4739, 0.3357, 0.6819], ["O", 0.0759, 0.6037, 0.7472], ["O", 0.6808, 0.8994, 0.6406], ["O", 0.6371, 0.9973, 0.8102], ["O", 0.3617, 0.6497, 0.6409], ["Ti", 0.8406, 0.6508, 0.7065], ["O", 0.6172, 0.3769, 0.9098], ["Ti", 0.6981, 0.0287, 0.6648], ["Ti", 0.0638, 0.0595, 0.7936], ["O", 0.8471, 0.6862, 0.9644], ["O", 0.1657, 0.2503, 0.9031], ["O", 0.1335, 0.1069, 0.7504], ["O", 0.9929, 0.9824, 0.6442], ["O", 0.5979, 0.7731, 0.9594], ["O", 0.3022, 0.0385, 0.8935], ["O", 0.0748, 0.5679, 0.8329], ["Ti", 0.0917, 0.736, 0.8258], ["O", 0.9584, 0.8858, 0.7695], ["O", 0.4143, 0.4577, 0.9161], ["O", 0.0653, 0.0313, 0.8663], ["O", 0.6894, 0.3617, 0.6426], ["N", 0.1968, 0.2634, 0.7978], ["Ti", 0.6149, 0.851, 0.8788], ["O", 0.777, 0.104, 0.9634], ["O", 0.4489, 0.1916, 0.7899], ["O", 0.1523, 0.8172, 0.96], ["O", 0.0032, 0.2718, 0.8582], ["O", 0.4428, 0.7234, 0.8089], ["O", 0.507, 0.7201, 0.9071], ["Si", 0.3537, 0.5063, 0.6524], ["Ti", 0.8, 0.0958, 0.8277], ["Ti", 0.9456, 0.3948, 0.8449], ["O", 0.0157, 0.01, 0.9628], ["Ti", 0.3796, 0.7008, 0.6945], ["O", 0.6926, 0.4874, 0.7872], ["Ti", 0.5744, 0.2507, 0.7018], ["Ti", 0.1363, 0.1572, 0.9425], ["O", 0.6029, 0.28, 0.739], ["Ti", 0.3835, 0.9612, 0.6639], ["Si", 0.7825, 0.1105, 0.9295]]}, "definitions": "The barrier for holes is the channel's valence edge less the insulator's, and that for electrons is the insulator's conduction edge less the channel's. By our own rule, the glass's valence edge passes over one filled level for every 20 anions, which in oxides usually puts it 0.2 to 0.7 eV under the highest, and with nitrogen can put it further. Its conduction edge passes over up to as many empty levels that are spread over fewer than ten atoms.", "notes_on_the_results": {"known_limit": "Against 12 measured cases on GaN and SiC, ten of this method's conduction edges were within about 0.8 eV, as often high as low. MgO's was about 3 eV too low, and that of an oxide of Al and Ti 1.5 eV too high. So a change in the barrier for electrons between insulators was no better than predicting none. "}, "run_times": ["r²SCAN and HSE06 on the channel's crystal (4 atoms): 11 s on 16 vCPUs (Intel Xeon).", "melt, quench and vibrations of the glass with PET-MAD, 6 runs (102 atoms): 1,655 to 2,467 s each on 4 vCPUs (AMD EPYC).", "r²SCAN relaxation of the glass in the DFT code, 6 runs (102 atoms): 143 to 379 s each on 16 vCPUs (AMD EPYC, Intel Xeon).", "levels of the glass in the DFT code, once with HSE06 and twice with dielectric-dependent PBE0, 6 runs (102 atoms): 258 to 703 s each on 16 vCPUs (AMD EPYC, Intel Xeon).", "melt and quench of the insulator on the channel with PET-MAD, 10 runs (290 atoms): 901 to 2,071 s each on 16 vCPUs (AMD EPYC, Intel Xeon).", "r²SCAN relaxation of the stack in the DFT code, 10 runs (380 atoms): 364 to 764 s each on 16 vCPUs (AMD EPYC)."]}